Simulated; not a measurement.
{"formula": "Ti2IrAuAl2", "space_group": "P-6m2", "property": "relaxed structure and formation energy", "method": {"name": "r²SCAN", "program": "our DFT code", "known_error": "On alloys and other crystals with few anions or none in our tests, it missed measured formation enthalpies by 0.05 eV per atom and volumes by 1.5% on average. Its competing phases and elements may have used any of our builds. Put on one zero, their energies agreed within 0.13 meV per atom in nine of ten, but about one magnetic run in fifty ended in another state."}, "notes": ["A learned potential took the relaxation's first steps, and DFT finished it. No distortion of lower symmetry was looked for, except any that an order of spins or orbitals brings, so the crystal may be unstable against one.", "The values with spin–orbit coupling rest on a further run, with no atom moved and the spins started along c. All the others leave it out. In our tests on six compounds, our DFT code and VASP differed by 0.01 eV per atom on average in the coupling's effect on the formation energy.", "The hull is built from a list of measured and predicted phases of these elements, in the same method. Most of those were relaxed by a learned potential and then loosely by DFT, which in a few left the potential's cell as it was.", "In our tests the cohesive energies of 22 transition metals missed by 0.4 eV per atom on average, and a compound carries its elements' errors in proportion.", "The states at the Fermi level are averaged over about 0.1 eV.", "A label such as Al1 counts that element's sites, in the structure's order.", "The formation energy is relative to ω-Ti (lower in r²SCAN than its usual form), fcc Ir, fcc Au and fcc Al.", "Our list of phases has no other structure of this formula, so none was compared.", "r²SCAN can give a metal moments that are too large, or that the real one lacks, and can choose the wrong order."], "values": {"formation_energy_eV_per_atom": -0.722, "energy_above_hull_meV_per_atom": 58, "cohesive_energy_eV_per_atom": 5.24, "band_gap_eV": 0.0, "states_at_fermi_level_per_eV_per_atom": 0.43, "unenhanced_sommerfeld_coefficient_mJ_per_K2_per_mol_of_atoms": 1.02, "density_g_per_cm3": 9.57, "volume_Å3_per_atom": 15.59, "magnetic_order": "antiferromagnetic", "kind_of_order_is_decided_in_this_method": true, "net_moment_μB_per_formula_unit": 0.0, "formation_energy_with_spin_orbit_eV_per_atom": -0.736, "band_gap_with_spin_orbit_eV": 0.0, "states_at_fermi_level_with_spin_orbit_per_eV_per_atom": 0.44, "dimensions_of_bonding": 3, "is_polar": false, "nearest_neighbours_Å": {"Au–Al": 2.54, "Ir–Al": 2.54, "Ti–Ti": 2.57}, "neighbours": {"Ti": "2 Ti at 2.57 and 2.99 Å, 3 Ir at 2.85 Å, 6 Al (3 at 2.85 and 3 at 2.95 Å) and 3 Au at 2.95 Å", "Ir": "5 Al (3 at 2.54 and 2 at 2.78 Å) and 6 Ti at 2.85 Å", "Au": "5 Al (3 at 2.54 and 2 at 2.78 Å) and 6 Ti at 2.95 Å", "Al1": "3 Au at 2.54 Å, 2 Ir at 2.78 Å and 6 Ti at 2.95 Å", "Al2": "3 Ir at 2.54 Å, 2 Au at 2.78 Å and 6 Ti at 2.85 Å"}, "shortest_distances_of_other_pairs_Å": {"Ir–Au": 3.77, "Al–Al": 3.77}, "lowest_mixture_of_other_formulas": [{"formula": "Ti8Ir7Al15", "space_group": "Imm2", "share_of_atoms": 0.405, "formation_energy_eV_per_atom": -0.896, "structure_is_by_analogy": true}, {"formula": "Ti13Ir8Al9", "space_group": "R3m", "share_of_atoms": 0.27, "formation_energy_eV_per_atom": -0.921, "structure_is_by_analogy": true}, {"formula": "TiAu2", "space_group": "Cmcm", "share_of_atoms": 0.176, "formation_energy_eV_per_atom": -0.489, "structure_is_from": "our own calculations"}, {"formula": "TiAuAl", "space_group": "P6_3/mmc", "share_of_atoms": 0.149, "formation_energy_eV_per_atom": -0.555, "structure_is_from": "the Materials Project"}], "energy_above_that_mixture_meV_per_atom": 58}, "structure": {"cell": {"a": 4.408, "c": 5.56}, "sites": [["Ti", "2g", 0, 0, 0.2308], ["Ir", "1c", "1/3", "2/3", 0], ["Au", "1f", "2/3", "1/3", 0.5], ["Al", "1d", "1/3", "2/3", 0.5], ["Al", "1e", "2/3", "1/3", 0]], "relaxed_in": "r²SCAN", "before_relaxation": {"source": "a calculated one from the Open Quantum Materials Database", "space_group": "P-6m2", "cell": {"a": 4.455, "c": 5.475}, "sites": [["Ti", "2g", 0, 0, 0.2325], ["Ir", "1c", "1/3", "2/3", 0], ["Au", "1f", "2/3", "1/3", 0.5], ["Al", "1d", "1/3", "2/3", 0.5], ["Al", "1e", "2/3", "1/3", 0]]}}, "run_times": {"relaxation_and_ground_state": ["The learned potential PET-MAD, first guess at the structure, which DFT may not use (6 atoms): 13 s on 4 vCPUs (AMD EPYC).", "Our DFT code, r²SCAN single point, 9 runs: from 6 s (6 atoms, 567 k-points, light settings) to 27 s (6 atoms, 864 k-points, spin-polarised, light settings) on 4 vCPUs, summing to 2.5 min.", "Our DFT code, r²SCAN single point, 4 runs (12 atoms, spin-polarised): from 17 s (350 k-points, light settings) to 26 s (720 k-points) on 16 vCPUs, summing to 81 s.", "Our DFT code, r²SCAN relaxation, 5 runs (spin-polarised): from 11 s (6 atoms, 567 k-points, 5 steps) to 44 s (12 atoms, 720 k-points, 6 steps) on 16 vCPUs (AMD EPYC), summing to 1.7 min.", "Our DFT code, r²SCAN single point, 2 runs (spin-polarised, light settings): 62 s (6 atoms, 567 k-points) and 2.0 min (12 atoms, 324 k-points) on 4 vCPUs (AMD EPYC).", "Our DFT code, r²SCAN single point, 2 runs (12 atoms, spin-polarised, light settings): 36 s (350 k-points) and 39 s (432 k-points) on 16 vCPUs (AMD EPYC).", "Our DFT code, r²SCAN single point with band energies (12 atoms, 720 k-points, bands at 120 k-points, spin-polarised): 35 s on 16 vCPUs (AMD EPYC).", "Our DFT code, r²SCAN single point with density of states (12 atoms, 147 k-points, 1,176-point k-mesh for the density of states, spin-polarised): 19 s on 16 vCPUs (AMD EPYC).", "Our DFT code, r²SCAN+SOC single point with density of states (12 atoms, 147 k-points, 1,176-point k-mesh for the density of states): 30 s on 16 vCPUs (AMD EPYC).", "Together these used 1.9 vCPU-hours."]}}